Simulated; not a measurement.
{"material": "amorphous Si₃₀Zr₂₇Hf₂₄Al₁₉ oxynitride with 31% N", "nominal_atomic_percent": {"Al": 7.17, "Hf": 9.06, "N": 19.3, "O": 42.96, "Si": 11.32, "Zr": 10.19}, "how_its_cells_were_made": "The learned potential PET-MAD-S 1.6 cooled 6 melts of about 98 atoms (starting temperature 4300 to 4500 K) at 95 to 99 K/ps, with its pressure corrected to DFT's, to 45% of their starting temperature, and then to 300 K in a few ps. VASP, in r²SCAN+rVV10 without spin, then relaxed each glass's atoms and volume at 0 K. Springs kept the hot anions from pairing. So fast a quench leaves more disorder than a real glass has, and the composition may really crystallise or unmix.", "cell": "Number 6 of 6. One cell's values scatter about the glass's.", "atoms_in_the_cell": {"Al": 7, "Hf": 9, "N": 19, "O": 42, "Si": 11, "Zr": 10}, "structure": {"method": "A learned potential's quench, last relaxed in r²SCAN+rVV10 by our DFT code.", "cubic_cell_side_angstrom": 10.552, "positions_angstrom": {"Al": [[4.63, 9.14, 0.62], [4.69, 1.28, 9.54], [4.48, 1.78, 4.03], [5.64, 8.91, 8.32], [0.9, 2.58, 2.16], [7.83, 7.11, 1.83], [3.45, 4.99, 3.07]], "Hf": [[9.41, 4.66, 1.43], [8.86, 10.03, 8.18], [6.72, 5.33, 3.97], [4.26, 6.45, 6.03], [7.44, 2.92, 9.49], [6.82, 4.61, 7.0], [0.35, 8.57, 9.95], [2.12, 0.16, 1.21], [3.96, 7.78, 3.19]], "N": [[0.7, 9.16, 4.22], [5.67, 7.8, 1.83], [2.01, 10.25, 6.54], [7.45, 8.45, 8.17], [3.77, 5.47, 9.55], [6.43, 6.29, 5.93], [0.95, 2.97, 4.01], [6.11, 4.59, 9.31], [0.7, 2.96, 9.03], [3.59, 2.76, 9.07], [3.24, 0.42, 4.04], [0.58, 0.75, 2.52], [5.08, 0.15, 8.01], [8.89, 4.27, 10.1], [0.87, 0.42, 10.08], [4.73, 5.95, 3.94], [6.14, 1.82, 0.02], [2.29, 5.15, 5.4], [7.66, 0.72, 6.9]], "O": [[10.2, 4.39, 5.83], [0.4, 6.45, 7.1], [8.59, 3.26, 7.52], [7.9, 1.15, 2.03], [0.14, 6.69, 4.66], [6.96, 3.81, 5.21], [3.35, 8.12, 5.03], [5.02, 8.12, 9.77], [9.11, 8.84, 6.1], [4.66, 4.67, 7.09], [3.22, 8.99, 1.74], [9.06, 4.09, 3.36], [0.88, 4.34, 1.5], [0.51, 9.01, 1.38], [10.03, 2.34, 0.97], [6.06, 9.2, 4.16], [9.2, 2.08, 5.08], [2.23, 2.45, 6.26], [3.83, 0.08, 10.5], [2.4, 2.24, 1.23], [9.05, 9.5, 10.2], [5.78, 10.3, 1.69], [5.19, 1.26, 5.61], [6.1, 2.63, 7.78], [0.12, 9.17, 8.07], [9.6, 6.64, 1.8], [8.2, 5.85, 7.95], [2.38, 6.55, 2.78], [1.35, 5.43, 9.32], [8.91, 1.35, 9.49], [9.73, 6.99, 9.44], [7.4, 6.93, 10.49], [3.56, 3.36, 4.02], [2.18, 7.8, 9.9], [2.94, 7.03, 7.5], [10.24, 1.09, 7.19], [5.58, 2.14, 2.76], [7.15, 5.36, 1.87], [3.95, 4.77, 1.4], [7.74, 7.08, 3.81], [5.23, 8.41, 6.65], [8.08, 8.99, 2.16]], "Si": [[6.5, 9.1, 2.59], [4.54, 4.18, 8.67], [9.92, 3.41, 4.52], [8.13, 7.12, 9.03], [2.57, 6.53, 8.97], [0.72, 5.64, 5.74], [6.35, 1.35, 1.61], [2.25, 3.51, 5.03], [8.89, 1.86, 6.66], [6.04, 1.18, 7.01], [10.42, 1.85, 9.98]], "Zr": [[2.43, 3.97, 10.53], [1.77, 1.45, 7.95], [0.54, 8.46, 6.16], [5.49, 5.97, 0.26], [0.61, 7.61, 2.91], [1.29, 0.57, 4.51], [3.88, 9.98, 5.89], [9.45, 0.07, 1.43], [7.24, 8.13, 5.66], [10.05, 4.84, 8.55]]}}, "density": {"method": "The volume that VASP's r²SCAN+rVV10 gave after the learned potential's quench.", "known_error": "It was 4% from the measured density (root mean square) in 45 oxide glasses and dense films.", "g_per_cm3": 5.59}, "thermal_conductivity": {"method": "Calculated by the harmonic theory of Allen and Feldman, in r²SCAN+rVV10 without spin, by our plane-wave PAW DFT code. That relaxed the cell's atoms again at its volume, to 0.003 eV/Å, and found its force constants by perturbation theory, at 500 eV and Γ. They were interpolated to 4×4×4 wavevectors, with the long-ranged forces of the Born charges. A mode's diffusivity sums its couplings to the others by the heat flux, and we gave that sum's delta function a Gaussian's standard deviation of 1.4 meV, which is four spacings of the lower half of the modes. The modes have Bose–Einstein statistics, and the structure is frozen at every temperature. Anharmonicity, the long free paths of sound waves, any electrons' heat and a film's interfaces are left out.", "known_error": "It usually reads low, and it failed its check on films. For about 55 bulk oxide glasses at room temperature, it gave a median 0.8 of the measured value, and 0.65 to 1.1 for eight in ten. About a quarter of those were measured as diffusivities, which we multiplied by our own heat capacities. For 19 oxide and nitride films the median was 0.8 too, but that range was 0.5 to 1.6, and it predicted the changes between one laboratory's films no better than assuming none. In–Zn and In–Ga–Zn oxides read 0.45 to 0.75, and no oxide of Hf or Zr could be checked. Other temperatures are nearly unchecked, and the cold values can be much lower still, as Si₃N₄'s was at 100 K.", "at_300_k_w_per_m_k": 0.817, "along_x_y_and_z_at_300_k_w_per_m_k": [0.771, 0.785, 0.896], "by_temperature_w_per_m_k": {"100 K": 0.368, "150 K": 0.533, "200 K": 0.658, "250 K": 0.75, "300 K": 0.817, "400 K": 0.905, "500 K": 0.957, "600 K": 0.989}}, "dielectric_response": {"method": "Perturbation theory in r²SCAN+rVV10 by our DFT code, on a shifted 2×2×2 mesh, with the ions' part from the harmonic modes at Γ. One soft mode can dominate that part in a cell.", "known_error": "These weren't themselves checked against measurements. In 356 oxide cells both constants were a median 2% above those of a method in VASP, whose static constant erred by about 25% against measured oxides. That one was 1.6 to 1.8 times too high for five of nine films with much La or Zr, and only 0.4 to 0.6 of the four highest measured constants, those of Nb₂O₅, SrTa₂O₆, LaLuO₃ and a bismuth borate.", "electronic_dielectric_constant": 4.44, "static_dielectric_constant": 18.0, "mean_born_charges_e": {"Al": 2.93, "Hf": 4.74, "N": -2.78, "O": -2.29, "Si": 3.36, "Zr": 4.88}}, "run_times": ["r²SCAN+rVV10 relaxation, perturbation theory with a field and Allen–Feldman sums in our DFT code (98 atoms): 558 s on 16 vCPUs (AMD EPYC)."]}